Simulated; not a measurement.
{"formula": "Cu2GaBS4", "space_group": "I-4", "property": "self-trapping of a carrier as a small polaron", "of": {"carrier": "hole"}, "method": {"name": "r²SCAN supercell at one k-point, searched from several distortions in PBEsol, with the carrier's self-interaction avoided by taking its energy from an orbital of the distorted, neutral cell and its forces from a run with a twentieth of it", "program": "VASP 6.6.1, with our DFT code for the permittivities", "known_error": "In 34 cases in oxides and halides, of which only three were free holes, it agreed with measurement on whether a carrier traps itself."}, "notes": ["A starting distortion around a single atom was calculated for Cu and S, and for no other element.", "Only a few of the crystal's bonds and sites were distorted, so a trap elsewhere isn't ruled out.", "The remaining notes are on the crystal's structure and ground state.", "r²SCAN puts Cu's and Ag's filled d levels too high, so such a compound's gap is typically 0.6 to 1.1 eV too narrow, and can close."], "structure": {"cell": {"a": 5.138, "c": 9.851}, "sites": [["Cu", "2a", 0, 0, 0], ["Cu", "2c", 0, 0.5, 0.25], ["Ga", "2b", 0, 0, 0.5], ["B", "2d", 0, 0.5, 0.75], ["S", "8g", 0.2185, 0.2778, 0.8627]], "relaxed_in": "r²SCAN", "starting_structure": "a calculated one from the Open Quantum Materials Database"}, "values": {"trapping_energy_eV": 0.0}, "ground_state": {"method": "r²SCAN", "program": "our DFT code", "energy_above_hull_meV_per_atom": 9, "magnetic_order": "none"}, "notes_on_the_results": {"notes": ["The supercell has 48 atoms, and its images lie 9.5 Å apart. In that cell, at one mean-value k-point, away from Γ, VASP relaxed six starting distortions with PBEsol, in which none bound the hole, and then the likeliest of them with r²SCAN. In r²SCAN, at that k-point, the undistorted cell's highest filled orbital is 67% on Cu and 30% on S, counting only what lies within spheres about the atoms.", "No self-trapped hole was found. From the likeliest starting structure it spread too far to count as localised in both functionals, even when the forces that it exerts on the atoms were artificially increased. So the trapping energy is given as 0. A large polaron, wider than the cell, isn't ruled out."]}, "run_times": {"this_property": ["Our DFT code, r²SCAN single point (8 atoms, 75 k-points): 9 s on 4 vCPUs (AMD EPYC).", "Our DFT code, r²SCAN DFPT Γ-point phonons, permittivity and Born charges with their ground state (8 atoms, 128 k-points, further k-points of its own for the field's response): 21 s on 16 vCPUs (AMD EPYC)."]}}